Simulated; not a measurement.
{"formula": "BaCaMg2Ge2", "space_group": "P-3m1", "property": "relaxed structure and formation energy", "method": {"name": "r²SCAN", "program": "dft", "known_error": "On alloys and other crystals with few anions or none in our tests, it missed measured formation enthalpies by 0.05 eV per atom and volumes by 1.5% on average. Its competing phases and elements may have used any of our builds. Put on one zero, their energies agreed within 0.13 meV per atom in nine of ten, but about one magnetic run in fifty ended in another state."}, "notes": ["A learned potential took the relaxation's first steps, and DFT finished it. No distortion of lower symmetry was looked for, except any that an order of spins or orbitals brings, so the crystal may be unstable against one.", "The hull is built from a list of measured and predicted phases of these elements, in the same method. Most of those were relaxed by a learned potential and then loosely by DFT, which in a few left the potential's cell as it was.", "The states at the Fermi level are averaged over about 0.1 eV.", "The formation energy is relative to bcc Ba, fcc Ca, hcp Mg and diamond Ge.", "Our list of phases has no other structure of this formula, so none was compared."], "structure": {"cell": {"a": 4.724, "c": 8.215}, "sites": [["Ba", "1a", 0, 0, 0], ["Ca", "1b", 0, 0, 0.5], ["Mg", "2d", "1/3", "2/3", 0.3223], ["Ge", "2d", "1/3", "2/3", 0.7146]], "relaxed_in": "r²SCAN", "before_relaxation": {"source": "a calculated one from the Alexandria database", "space_group": "P-3m1", "cell": {"a": 4.766, "c": 8.175}, "sites": [["Ba", "1a", 0, 0, 0], ["Ca", "1b", 0, 0, 0.5], ["Mg", "2d", "1/3", "2/3", 0.3181], ["Ge", "2d", "1/3", "2/3", 0.7152]]}}, "values": {"formation_energy_eV_per_atom": -0.586, "energy_above_hull_meV_per_atom": 66, "cohesive_energy_eV_per_atom": 3.14, "band_gap_eV": 0.0, "states_at_fermi_level_per_eV_per_atom": 0.09, "unenhanced_sommerfeld_coefficient_mJ_per_K2_per_mol_of_atoms": 0.22, "density_g_per_cm3": 3.88, "volume_Å3_per_atom": 26.46, "magnetic_order": "none", "dimensions_of_bonding": 3, "is_polar": false, "nearest_neighbours_Å": {"Mg–Ge": 2.74, "Ca–Mg": 3.09, "Ba–Ge": 3.6}, "neighbours": {"Ba": "6 Ge at 3.60 Å and 6 Mg at 3.80 Å", "Ca": "6 Mg at 3.09 Å and 6 Ge at 3.25 Å", "Mg": "4 Ge (3 at 2.74 and 1 at 3.22 Å), 3 Ca at 3.09 Å and 3 Ba at 3.80 Å", "Ge": "4 Mg (3 at 2.74 and 1 at 3.22 Å), 3 Ca at 3.25 Å and 3 Ba at 3.60 Å"}, "shortest_distances_of_other_pairs_Å": {"Mg–Mg": 4.0}, "lowest_mixture_of_other_formulas": [{"formula": "BaMgGe", "space_group": "P4/nmm", "share_of_atoms": 0.5, "formation_energy_eV_per_atom": -0.643, "structure_is_from": "the Materials Project"}, {"formula": "CaMgGe", "space_group": "Pnma", "share_of_atoms": 0.5, "formation_energy_eV_per_atom": -0.661, "structure_is_from": "the Materials Project"}], "energy_above_that_mixture_meV_per_atom": 66}, "notes_on_the_results": {"notes": ["No moments survive from a start with parallel spins.", "It has no gap, as the valence and conduction bands overlap, by at least 0.43 eV."]}, "run_times": {"relaxation_and_ground_state": ["The learned potential PET-MAD, first guess at the structure, which DFT may not use (6 atoms): 17 s on 4 vCPUs (Intel Xeon).", "r²SCAN single point, 4 runs (6 atoms): from 6 s (243 k-points, light settings) to 12 s (648 k-points) on 4 vCPUs (AMD EPYC), summing to 34 s.", "r²SCAN relaxation (6 atoms, 288 k-points, 6 steps): 16 s on 4 vCPUs (AMD EPYC).", "r²SCAN single point with band energies, 2 runs (6 atoms, 375 k-points): 10 s (bands at 11 k-points) and 19 s (bands at 161 k-points) on 4 vCPUs (AMD EPYC).", "r²SCAN single point with band energies (6 atoms, 375 k-points, bands at 627 k-points): 12 s on 16 vCPUs (AMD EPYC).", "Together these used 9.6 vCPU-minutes."]}}